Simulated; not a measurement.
{"formula": "FeGeF4", "space_group": "C2/c", "property": "Bader charges", "method": {"name": "r²SCAN+U+rVV10 (U = 2.5 eV on Fe), with Bader's analysis of the density", "program": "our DFT code", "known_error": "In our tests on over 100 crystals, our DFT code's and VASP's mean charges of an element differed by 0.01 e in the median, and by about 0.3 e at most, in perchlorates, where our DFT code's match a calculation with all the electrons."}, "notes": ["A Bader charge is not an oxidation state: in a salt it's usually smaller, and in an alloy it also counts how the atoms share the space.", "Our own script averages the atoms' charges, and gives any maximum of the density on a bond between two like atoms of a non-metal or metalloid to those atoms.", "The remaining notes are on the crystal's structure and ground state.", "In our tests on five chlorides and bromides, the gap in r²SCAN with a U was up to 1.5 eV too narrow. We have tested no fluoride, whose gap may be several eV too narrow.", "r²SCAN+U+rVV10 can choose the wrong magnetic order, or give one to a crystal that really has none."], "structure": {"cell": {"a": 6.869, "b": 13.56, "c": 4.599, "beta": 129.04}, "sites": [["Fe", "4e", 0, 0.1854, 0.25], ["Ge", "4e", 0, 0.5884, 0.25], ["F", "8f", 0.1425, 0.3087, 0.6404], ["F", "8f", 0.1839, 0.1095, 0.7094]], "relaxed_in": "r²SCAN+U+rVV10 (U = 2.5 eV on Fe)", "starting_structure": "a calculated one from the Alexandria database"}, "values": {"mean_charges_e": {"Fe": 1.6, "Ge": 1.53, "F": -0.78}, "mean_basin_volumes_Å3": {"Fe": 10.2, "Ge": 16.9, "F": 14.0}}, "ground_state": {"method": "r²SCAN+U+rVV10", "program": "our DFT code", "energy_above_hull_meV_per_atom": 131, "magnetic_order": "antiferromagnetic"}, "run_times": {"this_property": ["Our DFT code, r²SCAN+U+rVV10 single point with Bader charges (24 atoms, 120 k-points, spin-polarised): 1.8 min on 16 vCPUs (AMD EPYC)."]}}